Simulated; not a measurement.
{"formula": "Nb3Bi", "space_group": "Pm-3n", "property": "electric field gradients and quadrupole couplings", "method": {"name": "r²SCAN", "program": "dft", "known_error": "In our tests on 74 crystals, 83 quadrupole couplings of various elements lay typically 10% from the measured ones, and within 25% four times in five, though small ones can be far off."}, "notes": ["The gradients are for atoms at rest. Vzz is the tensor's principal value of largest size. A coupling is the size of eQVzz/h, for the isotope's tabulated quadrupole moment Q (Stone, IAEA, INDC(NDS)-0833, 2021).", "Spin–orbit coupling is left out, which can move the gradients at and beside Bi. In our tests it moved some heavy elements' by next to nothing, and Bi's in Bi₂Se₃ by over half."], "structure": {"cell": {"a": 5.354}, "sites": [["Nb", "6c", 0.25, 0, 0.5], ["Bi", "2a", 0, 0, 0]], "relaxed_in": "r²SCAN", "starting_structure": "a calculated one from the Materials Project"}, "values": {"sites": {"Nb": {"Vzz_1e21_V_per_m2": -0.44, "asymmetry": 0.0, "Vzz_axis": "along ⟨100⟩ (towards a neighbouring Nb)", "isotope": "93Nb", "quadrupole_coupling_size_MHz": 3.41, "highest_NQR_line_MHz": 0.569}, "Bi": {"Vzz_1e21_V_per_m2": 0.0}}}, "ground_state": {"method": "r²SCAN", "program": "dft", "energy_above_hull_meV_per_atom": 0, "magnetic_order": "none"}, "notes_on_the_results": {"notes": ["By Löwdin's projections, Nb's d orbitals hold 4.45 electrons, and dxy + dx²−y² − (dxz + dyz)/2 − dz² is −0.03, with z along the axis of Vzz. These counts move charge from anions to cations, so they compare only between sites with like neighbours, and to about 0.03 electron. A positive imbalance makes Vzz more positive, but uneven p orbitals, which aren't counted, often outweigh it."]}, "run_times": {"this_property": ["r²SCAN single point with electric field gradients, 2 runs (8 atoms): 5 s (1,372 k-points) and 10 s (2,916 k-points) on 4 vCPUs (AMD EPYC).", "r²SCAN single point (8 atoms, 9×9×9 k-mesh): 5 s on 4 vCPUs (AMD EPYC).", "Together these used 80 vCPU-seconds."]}}